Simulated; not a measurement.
{"formula": "Ca4LaO(BO3)3", "space_group": "Cm", "property": "point defect", "of": {"defect": "Zr on La's site"}, "method": {"name": "HSE06 supercell at one k-point, with the atoms held where r²SCAN left them after a search in PBEsol, and corrected for its size", "program": "VASP 6.6.1, with our DFT code for the band gap and the permittivities, and pydefect 0.10.1 for the correction"}, "notes": ["Charges from +1 to −3 were calculated, in a supercell of 72 atoms whose images lie 9.8 Å apart. There, at one mean-value k-point, away from Γ, VASP relaxed 19 defect structures with PBEsol, and then, with r²SCAN, the best at each charge that the defect held. A relaxation stops, often at its first step in the second functional, once it is predicted to gain under 4 meV more in the first or 8 meV in the second, and that gain is counted. One that runs out of steps may have up to 50 meV left. The size correction (after Kumagai and Oba) uses a static permittivity of 8.8 to 14.7 by axis.", "VASP then ran HSE06 on five of the defect's structures and on the perfect cell, with the atoms held. Those are the states that were stable in r²SCAN or might become so, with any other spin that lay lowest in PBEsol but that neither of the two could hold, and the hybrid hasn't tested any other charge. The valence-band top is the perfect cell's highest level, moved by r²SCAN's step from its k-point to the true top, and the gap of 6.1 eV is HSE06's by our DFT code.", "Each charge's spin was chosen at a k-point that splits degenerate levels, and in PBEsol unless another came close there, so a higher one may be the true one. Only the nearest neighbours are listed, so longer bonds may be left out.", "The remaining notes are on the crystal's structure and ground state.", "The gap in r²SCAN is typically 20 to 30% too narrow, by our tests."], "caution": "Some of these results are doubtful; see the notes after them.", "values": {"host_band_gap_eV": 6.06, "stable_charges": [1, 0, -1, -3], "further_charges_may_be_stable": true, "transition_levels": [{"charges": "+1/0", "above_valence_band_eV": 5.36, "below_conduction_band_eV": 0.7}, {"charges": "0/-1", "above_valence_band_eV": 5.62, "below_conduction_band_eV": 0.44}, {"charges": "-1/-3", "above_valence_band_eV": 5.92, "below_conduction_band_eV": 0.14}]}, "structure": {"cell": {"a": 8.147, "b": 16.047, "c": 3.628, "beta": 101.4}, "sites": [["Ca", "4b", 0, 0.1144, 0], ["Ca", "4b", 0.1287, 0.3186, 0.3381], ["La", "2a", 0.3532, 0, 0.6652], ["B", "2a", 0.7412, 0, 0.3764], ["B", "4b", 0.3128, 0.1958, 0.7578], ["O", "2a", 0.1734, 0, 0.0818], ["O", "2a", 0.5683, 0, 0.279], ["O", "4b", 0.1601, 0.1687, 0.5588], ["O", "4b", 0.322, 0.2707, 0.9453], ["O", "4b", 0.326, 0.4252, 0.4247], ["O", "4b", 0.4554, 0.1485, 0.7631]], "relaxed_in": "r²SCAN", "starting_structure": "a measured one from the Crystallography Open Database"}, "ground_state": {"method": "r²SCAN", "program": "our DFT code", "energy_above_hull_meV_per_atom": 1, "magnetic_order": "none"}, "notes_on_the_results": {"notes": ["As the Fermi level rises through the gap, the defect's charge goes from +1 to 0, then −1, then −3. (+1/0) lies 5.36 eV above the valence-band top and 0.70 eV below the conduction-band bottom. (0/−1) lies 5.62 eV above the valence-band top and 0.44 eV below the conduction-band bottom. (−1/−3) lies 5.92 eV above the valence-band top and 0.14 eV below the conduction-band bottom. It takes more than one electron at once, but there the charge −2 lies 0.05 eV higher, so near that a negative U isn't shown.", "Counting from the valence-band top, the study from r²SCAN's energies, in the same gap, has (+1/0) at 4.58 eV; (0/−3) unsettled at 5.92 eV. That study's energy at a charge of 0 isn't plain r²SCAN's, whose self-interaction tends to spread a carrier. The trapped electron's energy is taken from its orbital, as calculated in the same structure without that carrier. Not all of that study's levels are settled.", "At a charge of +1, it has 6 O at 2.02 to 2.26 Å, where La had 6 O at 2.30 to 2.55 Å. At a charge of 0, with one unpaired electron and 86% of the atoms' spin on one Zr, it has 6 O at 2.18 to 2.34 Å, where La had 6 O at 2.30 to 2.55 Å. At a charge of −1, it has 6 O at 2.02 to 2.30 Å, where La had 6 O at 2.30 to 2.55 Å. At a charge of −3, it has 6 O at 2.11 to 2.49 Å, where La had 6 O at 2.30 to 2.55 Å, and lies 0.3 Å off the site.", "With self-interaction taken out, the study in r²SCAN traps an electron 1.47 eV from the conduction-band bottom, at a charge of 0. Methods can differ by half an eV or more on such a carrier, even on one structure.", "Where Zr has a partly filled d or f shell, its levels are less sure, since its structures and spins come from semilocal functionals, and a hybrid too can misplace such a shell. Much of the conduction-band bottom lies on La, whose 4f levels r²SCAN misplaces, so the defect's levels are less sure than usual. That near the conduction-band bottom, and at so high a charge, (−1/−3) may not lie in the gap at all, given the error of the correction for the cell's size.", "In the study in r²SCAN, the last electron at a charge of −1 and −3 is bound hardly more deeply, if at all, than one that traps itself in the perfect crystal, which gains 0.71 eV with its self-interaction avoided. So it may belong or pass to the host, and those charges may not be stable. HSE06 often makes so wide a gap too narrow, by a few tenths of an eV or, in the widest, by over 2 eV, so levels may lie further from one edge or both than is given, and one just inside the true gap may be missed."], "on_the_method": {"known_error": "Twenty donors' levels were 0.13 eV from measured ones on average, but the eight deeper than 0.1 eV were 0.3 off and the worst 1.2."}}, "run_times": {"this_property": ["Our DFT code, r²SCAN single point (18 atoms, 48 k-points): 15 s on 4 vCPUs (AMD EPYC).", "Our DFT code, HSE06 single point (18 atoms, 24 k-points): 41 s on 16 vCPUs (AMD EPYC).", "Our DFT code, r²SCAN single point with band energies (18 atoms, 81 k-points, bands at 4 k-points): 18 s on 4 vCPUs (AMD EPYC).", "Our DFT code, r²SCAN DFPT Γ-point phonons, permittivity and Born charges with their ground state (18 atoms, 48 k-points, further k-points of its own for the field's response): 48 s on 16 vCPUs (AMD EPYC).", "pydefect, finite-size charge corrections, 32 runs: 2 to 4 s each on 4 vCPUs, summing to 87 s.", "Its runs, timed or not, include those on the perfect crystal, and the semilocal search for the defect's structures."]}}